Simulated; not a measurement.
{"formula": "Zn2SiO4", "space_group": "Pbca", "property": "refractive index and optical absorption", "method": {"name": "r²SCAN by independent particles, moved to HSE06's gap, without excitons, local fields, phonons or spin–orbit coupling", "program": "dft", "known_error": "In our tests on 54 crystals with direct gaps over 1.2 eV, it missed the refractive index measured below the gap by 3% on average, while Abbe numbers were about a quarter too high, and absorption near the edge was often only half the measured."}, "notes": ["The remaining notes are on the crystal's structure and ground state.", "The measured crystal that matches it was made under high pressure, and may be only metastable at normal pressure.", "A real form can lie above another if it is made at high pressure or temperature. DFT can also misrank two forms, as r²SCAN puts rutile above anatase, and hcp Co above bcc.", "The gap in r²SCAN is typically 20 to 30% too narrow, by our tests."], "caution": "The crystal's structure or ground state is in some doubt; see the notes after the results.", "structure": {"cell": {"a": 6.108, "b": 10.905, "c": 9.678}, "sites": [["Zn", "8c", 0.0563, 0.1594, 0.185], ["Zn", "8c", 0.1539, 0.5634, 0.9193], ["Si", "8c", 0.1371, 0.6246, 0.6196], ["O", "8c", 0.0758, 0.1359, 0.9814], ["O", "8c", 0.0971, 0.5132, 0.7301], ["O", "8c", 0.1495, 0.0987, 0.5231], ["O", "8c", 0.1686, 0.7511, 0.2148]], "relaxed_in": "r²SCAN", "starting_structure": "a measured one from the Crystallography Open Database"}, "values": {"refractive_index_at_long_wavelengths": 1.73, "electronic_permittivity": 2.99, "refractive_index_at_589_nm": 1.75, "refractive_index_at_589_nm_by_polarisation": {"along a": 1.76, "along b": 1.74, "along c": 1.75}, "birefringence_at_long_wavelengths": 0.016, "birefringence_at_589_nm": 0.017, "abbe_number": 51, "onset_of_direct_absorption_at_1_per_μm_eV": 4.95, "onset_above_band_gap_eV": 0.3, "onset_of_direct_absorption_at_10_per_μm_eV": 5.88, "direct_absorption_at_589_nm_per_μm": 0, "efficiency_of_an_ideal_solar_cell_0.5_μm_thick_by_direct_absorption_percent": 0.0}, "measured": ["Measured on Zn2SiO4 (willemite, R-3): refractive index 1.691 (at 589 nm).", "Measured on Zn2SiO4 (R-3): refractive index 1.691 (powder, at 589 nm, in the basal plane, grain immersion in white light).", "Measured on Zn2SiO4 (willemite, R-3): refractive index 1.723 (single crystal, at 589 nm, along c, 298 K).", "Measured on Zn2SiO4 (willemite, R-3): refractive index 1.69 (at 589 nm).", "Measured on Zn2SiO4 (willemite): refractive index 1.691 (single crystal, at 589 nm, in the basal plane, natural crystal, 1.33% impurities).", "Measured on Zn2SiO4 (willemite, R-3): refractive index 1.69 (single crystal, at 589 nm, in the basal plane).", "Measured on Zn2SiO4 (willemite, R-3): refractive index 1.719 (single crystal, at 589 nm, along c, approximate).", "Measured on Zn2SiO4 (willemite, R-3): size of the birefringence 0.03 (at 589 nm)."], "ground_state": {"method": "r²SCAN", "program": "dft", "energy_above_hull_meV_per_atom": 45, "magnetic_order": "none"}, "notes_on_the_results": {"notes": ["Every transition is moved up by 1.29 eV, which makes the least direct gap 4.65 eV, as in HSE06. That is also its band gap.", "The transition across r²SCAN's least direct gap, at Γ, is forbidden or nearly so: its Kane energy 2|p|²/m is under 0.01 eV. The first transition at that point whose mean Kane energy is 1 eV or more lies 0.32 eV higher.", "Direct absorption that is under 1 per μm, but can still matter in a thick piece, begins at the least direct gap of 4.65 eV.", "Some polarisation reaches 1 per μm at 4.90 eV, and at 5.03 eV all of them do, a spread of 0.13 eV. By axis, it is first reached at 4.90 eV along a, 4.96 eV along b and 5.03 eV along c.", "The onsets share the error of HSE06's gap. In our tests on crystals other than halides to which it gave 4 to 6 eV, HSE06 missed 14 measured band gaps by 0.4 eV on average, nearly always too narrow, and 28 edges of absorption by as much, either way.", "The remaining notes are on the crystal's structure and ground state.", "The crystal lies 45 meV per atom above another structure of this formula, a measured one (COD 9007627) in space group R-3."]}, "run_times": {"this_property": ["HSE06 single point with band energies (56 atoms, 12 k-points, bands at 7 k-points): 38 s on 32 vCPUs (AMD EPYC).", "r²SCAN single point with independent-particle optics, 2 runs (56 atoms, 45 k-points): 31 s (1 k-point for the optics, 82 empty bands) and 13 min (148 empty bands) on 16 vCPUs (AMD EPYC).", "Together these used 3.9 vCPU-hours."]}}